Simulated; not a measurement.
{"formula": "Na3BP2", "space_group": "P2_1/c", "property": "point defect", "of": {"defect": "Na vacancy", "site": ["Na", "4e", 0.2226, 0.0258, 0.3898]}, "method": {"name": "HSE06 supercell at one k-point, with the atoms held where r²SCAN left them after a search in PBEsol, and corrected for its size", "program": "VASP 6.6.1, with our DFT code for the band gap and the permittivities, and pydefect 0.10.1 for the correction", "known_error": "This sort of defect wasn't checked systematically, but donors' levels deeper than 0.1 eV were 0.3 eV from measured ones on average, and anion vacancies' 0.5 eV; it binds localised holes less deeply than our study in r²SCAN, by up to 2 eV in the widest gaps."}, "notes": ["The remaining notes are on the crystal's structure and ground state.", "The gap in r²SCAN is typically 20 to 30% too narrow, by our tests."], "caution": "Some of these results are doubtful; see the notes after them.", "structure": {"cell": {"a": 6.97, "b": 9.227, "c": 9.112, "beta": 110.91}, "sites": [["Na", "4e", 0.2226, 0.0258, 0.3898], ["Na", "4e", 0.2417, 0.0676, 0.9761], ["Na", "4e", 0.2628, 0.7144, 0.1823], ["B", "4e", 0.226, 0.1715, 0.6821], ["P", "4e", 0.002, 0.7241, 0.3644], ["P", "4e", 0.4475, 0.0605, 0.732]], "relaxed_in": "r²SCAN", "starting_structure": "a measured one from the Crystallography Open Database"}, "values": {"host_band_gap_eV": 2.61, "stable_charges": [0, -1], "further_charges_may_be_stable": true, "transition_levels": [{"charges": "0/-1", "above_valence_band_eV": null, "below_conduction_band_eV": null}]}, "ground_state": {"method": "r²SCAN", "program": "our DFT code", "energy_above_hull_meV_per_atom": 6, "magnetic_order": "none"}, "notes_on_the_results": {"notes": ["Charges from +1 to −1 were calculated, in a supercell of 72 atoms whose images lie 11.6 Å apart. There, at one mean-value k-point, away from Γ, VASP relaxed ten defect structures with PBEsol, and then, with r²SCAN, the best at each charge that the defect held. A relaxation stops, often at its first step in the second functional, once it is predicted to gain under 4 meV more in the first or 8 meV in the second, and that gain is counted. One that runs out of steps may have up to 50 meV left. The size correction (after Kumagai and Oba) uses a static permittivity of 7.0 to 12.3 by axis. Of three sites it is on the one that is lowest at a charge of −1, by 0.05 and 0.14 eV in PBEsol. Its other charges were started only there, and on another site its levels may differ.", "VASP then ran HSE06 on two of the defect's structures and on the perfect cell, with the atoms held. Those are the states that were stable in r²SCAN or might become so, and the hybrid hasn't tested any other charge. The valence-band top is the perfect cell's highest level, moved by r²SCAN's step from its k-point to the true top, and the gap of 2.6 eV is HSE06's by our DFT code.", "As the Fermi level rises through the gap, the defect's charge goes from 0 to −1. (0/−1) isn't settled: at a charge of 0, the study in r²SCAN, with self-interaction taken out, traps its hole, and the hybrid binds it less than that study does, and by under 0.6 eV if at all, on a structure from that study. It isn't known whether the defect can turn positive.", "Counting from the valence-band top, the study from r²SCAN's energies, in the same gap, has (0/−1) at 0.49 eV. That study's energy at a charge of 0 isn't plain r²SCAN's, whose self-interaction tends to spread a carrier. The trapped hole's energy is taken from its orbital, as calculated in the same structure without that carrier.", "At a charge of −1, its 4 nearest P (at first 2.93 to 3.15 Å away) move about 0.2 Å outwards, its 3 nearest B (at first 2.98 to 3.47 Å away) move about 0.1 Å outwards, and its 2 nearest Na (at first 3.40 to 3.51 Å away) move about 0.2 Å inwards.", "With self-interaction taken out, the study in r²SCAN traps a hole 0.49 eV from the valence-band top, at a charge of 0. Methods can differ by half an eV or more on such a carrier, even on one structure.", "These further numbers aren't settled. A state at a charge of 0 isn't counted, since a carrier is bound less than in r²SCAN with its self-interaction taken out. If it is counted, then by HSE06's own states, at 0 and −1, (0/−1) lies 0.13 eV above the valence-band top.", "No starting structure put a second hole into the first one's distortion, so a state with two may lie lower than any here, which would deepen its level or add one.", "HSE06 often makes so wide a gap too narrow, by a few tenths of an eV or, in the widest, by over 2 eV, so levels may lie further from one edge or both than is given, and one just inside the true gap may be missed.", "The remaining notes are on the crystal's structure and ground state.", "An estimate puts this formula's other structure higher. It rests on a stored DFT result in our DFT code's r²SCAN+rVV10, shifted by a fit to the scale of our DFT code's r²SCAN. Only the shift depends on a structure that a learned potential relaxed."]}, "run_times": {"this_property": ["Our DFT code, r²SCAN single point (24 atoms, 20 k-points): 23 s on 4 vCPUs (AMD EPYC 7R43).", "Our DFT code, HSE06 single point with band energies (24 atoms, 20 k-points, bands at 4 k-points): 3.0 min on 32 vCPUs (Intel Xeon).", "Our DFT code, r²SCAN single point with band energies (24 atoms, 40 k-points, bands at 4 k-points): 9 s on 16 vCPUs (AMD EPYC).", "Our DFT code, r²SCAN DFPT Γ-point phonons, permittivity and Born charges with their ground state (24 atoms, 24 k-points, further k-points of its own for the field's response): 60 s on 16 vCPUs (AMD EPYC).", "pydefect, finite-size charge corrections, 18 runs: 2 to 5 s each on 4 vCPUs (AMD EPYC), summing to 46 s.", "Its runs, timed or not, include those on the perfect crystal, and the semilocal search for the defect's structures."]}}